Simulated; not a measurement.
{"formula": "KTlSeO3", "space_group": "P-3m1", "property": "refractive index and optical absorption", "method": {"name": "r²SCAN by independent particles, moved to HSE06's gap, without excitons, local fields, phonons or spin–orbit coupling", "program": "dft", "known_error": "In our tests on 54 crystals with direct gaps over 1.2 eV, it missed the refractive index measured below the gap by 3% on average, while Abbe numbers were about a quarter too high, and absorption near the edge was often only half the measured."}, "notes": ["If p, d or f levels of Tl form a band edge, spin–orbit coupling mixes them, which can brighten a weak or forbidden transition, though not one that parity forbids, and can shrink the spread between polarisations.", "The onsets share the error of HSE06's gap. In our tests on 56 compounds of Tl, Pb or Bi, HSE06 without spin–orbit coupling missed the measured gap by 0.5 eV on average, and was usually too wide.", "The remaining notes are on the crystal's structure and ground state.", "The gap in r²SCAN is typically 20 to 30% too narrow, by our tests.", "With spin–orbit coupling a gap in r²SCAN is usually too narrow, so it needn't be nearer the real one than the gap without."], "caution": "Some of these results are doubtful; see the notes after them.", "values": {"refractive_index_at_long_wavelengths": 1.89, "electronic_permittivity": 3.56, "refractive_index_at_589_nm": 1.94, "refractive_index_at_589_nm_by_polarisation": {"across c": 1.94, "along c": 1.93}, "birefringence_at_long_wavelengths": 0.019, "birefringence_at_589_nm": 0.009, "abbe_number": 25, "onset_of_direct_absorption_at_1_per_μm_eV": 4.2, "onset_above_band_gap_eV": 0.04, "onset_of_direct_absorption_at_10_per_μm_eV": 4.93, "direct_absorption_at_589_nm_per_μm": 0, "efficiency_of_an_ideal_solar_cell_0.5_μm_thick_by_direct_absorption_percent": 0.0}, "structure": {"cell": {"a": 6.178, "c": 7.095}, "sites": [["K", "1a", 0, 0, 0], ["K", "1b", 0, 0, 0.5], ["Tl", "2d", "1/3", "2/3", 0.1437], ["Se", "2d", "1/3", "2/3", 0.6643], ["O", "6i", 0.1904, 0.8096, 0.7674]], "relaxed_in": "r²SCAN", "starting_structure": "a guess, made by putting other elements into another crystal's structure, and relaxing or resizing it with learned potentials"}, "ground_state": {"method": "r²SCAN", "program": "dft", "energy_above_hull_meV_per_atom": 6, "magnetic_order": "none"}, "notes_on_the_results": {"notes": ["Every transition is moved up by 0.71 eV, which makes the least direct gap 4.16 eV, as in HSE06. That is also its band gap.", "The transition across r²SCAN's least direct gap, at M, is weak: its Kane energy 2|p|²/m is 0.46 eV, as a mean over polarisations (0.07 across c and 1.3 along c). The first transition at that point whose mean Kane energy is 1 eV or more lies 1.01 eV higher.", "Some polarisation reaches 1 per μm at 4.17 eV, and at 4.76 eV all of them do, a spread of 0.59 eV. By axis, it is first reached at 4.76 eV across c and 4.17 eV along c.", "Up to 11 eV, the mean ε₂, smoothed by 0.1 eV, has 5 peaks, of which the lowest in energy and the most prominent are 4.4 at 5.7 eV, 4.6 at 6.3 eV, 4.3 at 7.5 eV and 4.1 at 8.6 eV.", "Spin–orbit coupling, which is left out, narrows the least direct gap by 0.21 eV, and may move the onsets by as much."]}, "run_times": {"this_property": ["HSE06 single point with band energies (12 atoms, 3×3×3 k-mesh, bands at 1 k-point): 14 s on 16 vCPUs (Intel Xeon).", "r²SCAN single point with independent-particle optics (12 atoms, 100 k-points, 102 bands, k·p interpolation between the k-points): 41 s on 4 vCPUs (Intel Xeon).", "r²SCAN single point with independent-particle optics (12 atoms, 100 k-points, 1 k-point for the optics, 22 empty bands): 14 s on 4 vCPUs (Intel Xeon).", "Together these used 7.4 vCPU-minutes."]}}